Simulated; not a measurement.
{"subject": "Diffusion of S along the coincidence interface of Ir(111) with TiN(001)", "series": ["Solutes and the host's own atoms diffusing along the coincidence interface of Ir(111) with TiN(001), in which the moving element changes", "Diffusion of S along interfaces of Ir (fcc), in which the liner or cap changes"], "method": "Plane-wave PAW r²SCAN, at a cutoff of 570 eV, with no spin–orbit coupling, zero-point energy, tunnelling or entropy. The periodic cell has 184 sites and one defect, 9.8 Å from its images. Its size is fixed, as are the atoms at its second interface, 13.5 Å away through the Ir and 8.8 Å on the other side. The perfect crystal's cell has 108 sites, and meshes that are about as dense. A learned potential proposed the defect's forms and the hops between them, some of several atoms at once, from 4.5 Å into the Ir, where heights are negative, to 1.0 Å beyond the interface. The guest wasn't tried on the sites of the TiN or inside that, where it may lie lower. An optimiser of ours then relaxed on r²SCAN's forces the forms that might be lowest, and the forms and saddles of the lowest routes, aiming at 0.03 eV/Å, on 4 k-points and with a Gaussian smearing of 0.25 eV. Those runs had no spin. It passed by those of the host's hops that the potential, corrected by the case's DFT results, put about 0.3 eV or more under their route's top. For some lesser hop it found only a path that stays under the route's top, and no saddle. Hops in which atoms pass from site to site in a ring round the cell were left out. Each relaxed hop was traced from end to end, in steps that move no atom by more than about 1 Å, so a short one may have no points but its ends and its top. No frequencies were calculated. Each energy is a single point on 25 k-points, with a search for lower electronic states, extrapolated from a smearing of 0.15 eV. There the program solves a few k-points and interpolates to the rest, and the search's trials take a coarser mesh. The other methods are such single points on r²SCAN's deciding structures, on 25 k-points, scaled to their own volume of Ir: PBEsol (480 eV, lengths × 0.9959) and RPBE (480 eV, lengths × 1.011). Lengths, charges and moments are r²SCAN's. A route is a chain of hops that carries S on without end, at least partly along the named direction, and its migration barrier is its highest point over that defect's lowest form. A guest and its vacancy or extra atom travel together, within about half the cell's width, so routes on which they part are left out. Each activation energy counts from the lowest state in its own cell, so where the interface binds the mover it can have a higher one than the crystal and still carry more. An activation energy adds the cost of forming that defect from the lowest state of S in the same cell, with the host's atoms taken from or given to the perfect crystal.", "known_errors": "In random cases without a gap, a second search, twice as hard and on another potential, changed the easiest direction's value by 0.03 eV on average (2% of the mean value), and by over 0.1 eV in 4 of 32, and the other direction's by 0.02 eV on average (1% of the mean value), and by over 0.1 eV in 3 of 32. In tests, mostly of metals' grain boundaries, a new search in a cell of about twice the area changed the easiest direction's value by 0.15 eV on average (8% of the mean value), and by over 0.1 eV in 7 of 12, and the other direction's by 0.13 eV on average (6% of the mean value), and by over 0.1 eV in 3 of 11. One ordered boundary or interface at 0 K isn't a real one, which is more disordered and has many routes.", "lab_check": "This sort missed its lab check, of activation energies along wires' interfaces. Differences between liners or caps were off by 0.39 eV, or 128% of their measured size. Real liners and caps are often amorphous, and ours are crystals.", "clean_interface": {"method": "r²SCAN", "surface_cells_of_wire_and_partner": [16, 11], "angle_between_their_shortest_lattice_vectors_deg": 4.3, "wire_strain_percent": 0, "partner_principal_strains_percent": [3.6, 0.3], "wire_thickness_A": 13.5, "partner_thickness_A": 8.8, "wire_atoms_in_a_full_layer": 16, "wire_atoms_added_at_the_interface": 0, "wires_outer_layers": [{"atoms": 16, "spacing_from_the_partners_first_layer_A": 2.41}], "pairs_across_the_interface": {"Ir-N": {"shortest_A": 2.13, "within_2.54_A": {"pairs_per_nm2": 3.9, "mean_A": 2.17}}, "Ir-Ti": {"shortest_A": 2.52, "within_3.61_A": {"pairs_per_nm2": 42.0, "mean_A": 2.97}}}, "work_of_separation_J_m2": 2.15, "work_of_parting_one_layer_within_the_wire_J_m2": 4.03, "found_by": "learned potentials' searches over translations and the number of the wire's atoms, with the lowest forms relaxed in r²SCAN. The orientation and termination were chosen, and the interface was kept sharp."}, "in_the_perfect_crystal": [{"defect": "S on a site", "searched": {"PET-MAD": {"starts": 5, "forms": 2}, "r²SCAN": {"forms": 2}}, "forms": [{"form": "A", "S": {"neighbours_A": {"Ir": [2.34, 2.34, 2.35, 2.35]}, "next_atom_beyond_those_A": 2.83, "Voronoi_volume_A3": 14.2, "from_the_nearest_Ir_site_A": 0.62, "Bader_charge_e": -0.19}, "over_the_lowest_form_eV": {"r²SCAN": 0.0}}, {"form": "B", "S": {"neighbours_A": {"Ir": [2.3, 2.31, 2.31]}, "next_atom_beyond_those_A": 2.79, "Voronoi_volume_A3": 14.3, "from_the_nearest_Ir_site_A": 0.58, "Bader_charge_e": -0.17}, "over_the_lowest_form_eV": {"r²SCAN": 0.07}}], "lowest_form_over_the_lowest_state_of_S_here_eV": {"r²SCAN": 0.0, "PBEsol": 0.0, "RPBE": 0.0}}, {"defect": "S in place of Ir, with one Ir vacancy", "searched": {"PET-MAD": {"starts": 20, "forms": 9, "paths": 128}, "r²SCAN": {"forms": 2, "paths": 5, "further_tops_looked_at": 1}}, "forms": [{"form": "A", "S": {"neighbours_A": {"Ir": [2.35, 2.35, 2.35, 2.35]}, "next_atom_beyond_those_A": 2.92, "Voronoi_volume_A3": 16.8, "from_the_nearest_Ir_site_A": 0.96, "Bader_charge_e": -0.24}, "emptiest_Ir_site_before_it_was_emptied": {"neighbours_A": {"Ir": [2.72, 2.72, 2.72, 2.72, 2.72, 2.72, 2.72, 2.72, 2.72, 2.72, 2.72, 2.72]}, "next_atom_beyond_those_A": 3.84, "Voronoi_volume_A3": 14.2}, "nearest_atom_to_that_site_now_A": 1.76, "S_to_that_A": 1.76, "over_the_lowest_form_eV": {"r²SCAN": 0.0}}, {"form": "B", "S": {"neighbours_A": {"Ir": [2.27, 2.27, 2.5, 2.5]}, "next_atom_beyond_those_A": 2.82, "Voronoi_volume_A3": 15.8, "from_the_nearest_Ir_site_A": 0.6, "Bader_charge_e": -0.19}, "emptiest_Ir_site_before_it_was_emptied": {"neighbours_A": {"Ir": [2.72, 2.72, 2.72, 2.72, 2.72, 2.72, 2.72, 2.72, 2.72, 2.72, 2.72, 2.72]}, "next_atom_beyond_those_A": 3.84, "Voronoi_volume_A3": 14.2}, "nearest_atom_to_that_site_now_A": 2.52, "S_to_that_A": 2.52, "over_the_lowest_form_eV": {"r²SCAN": 0.45}}], "lowest_form_over_the_lowest_state_of_S_here_eV": {"r²SCAN": 0.74, "PBEsol": 1.05, "RPBE": 0.8}, "main_hops": [{"hop": 1, "between_forms": ["B", "A"], "atoms_that_move_A": [["Ir", 2.68]], "Ir_at_the_top": {"neighbours_A": {"S": [2.28], "Ir": [2.53, 2.57, 2.59, 2.8, 2.84, 2.86]}, "next_atom_beyond_those_A": 3.28, "Voronoi_volume_A3": 17.6, "Bader_charge_e": 0.11}, "top_over_its_two_ends_eV": {"r²SCAN": [1.52, 1.97]}, "top_over_the_lowest_form_eV": {"r²SCAN": 1.97}}], "lowest_route_in_any_direction": {"hops_in_a_repeat": 7, "repeat_A": 2.72, "highest_hop": 1, "migration_barrier_eV": {"r²SCAN": 1.97, "PBEsol": 1.97, "RPBE": 1.83}}}, {"defect": "S as an interstitial, or on a site beside an interstitial Ir atom", "not_calculated": "The learned potential put this defect's forms, and any routes that it found, over 1 eV above another's."}], "at_the_interface": [{"defect": "S on a site", "searched": {"PET-MAD": {"starts": 48, "forms": 34}, "r²SCAN": {"forms": 6}}, "forms": [{"form": "A", "S": {"height_A": -0.86, "neighbours_A": {"Ir": [2.26, 2.29, 2.75], "Ti": [2.48, 2.5], "N": [2.73, 2.8]}, "next_atom_beyond_those_A": 2.85, "Voronoi_volume_A3": 14.7, "from_the_nearest_Ir_site_A": 0.76, "Bader_charge_e": -0.53}, "over_the_lowest_form_eV": {"r²SCAN": 0.0}}, {"form": "B", "S": {"height_A": -1.34, "neighbours_A": {"Ir": [2.28, 2.34, 2.38]}, "next_atom_beyond_those_A": 2.71, "Voronoi_volume_A3": 14.7, "from_the_nearest_Ir_site_A": 0.54, "Bader_charge_e": -0.35}, "over_the_lowest_form_eV": {"r²SCAN": 0.01}}, {"form": "C", "S": {"height_A": -1.24, "neighbours_A": {"Ir": [2.31, 2.32, 2.4, 2.78, 2.84], "Ti": [2.63]}, "next_atom_beyond_those_A": 2.91, "Voronoi_volume_A3": 14.9, "from_the_nearest_Ir_site_A": 0.53, "Bader_charge_e": -0.41}, "over_the_lowest_form_eV": {"r²SCAN": 0.07}}], "lowest_form_over_the_lowest_state_of_S_here_eV": {"r²SCAN": 0.0, "PBEsol": 0.0, "RPBE": 0.0}}, {"defect": "S in place of Ir, with one Ir vacancy", "searched": {"PET-MAD": {"starts": 320, "forms": 293, "paths": 640}, "r²SCAN": {"forms": 18, "paths": 9, "further_tops_looked_at": 22}}, "forms": [{"form": "A", "S": {"height_A": -1.03, "neighbours_A": {"Ir": [2.39, 2.46, 2.48], "Ti": [2.41, 2.45]}, "next_atom_beyond_those_A": 2.81, "Voronoi_volume_A3": 16.4, "from_the_nearest_Ir_site_A": 1.31, "Bader_charge_e": -0.65}, "emptiest_Ir_site_before_it_was_emptied": {"height_A": -1.32, "neighbours_A": {"Ti": [2.57, 3.14], "Ir": [2.66, 2.66, 2.68, 2.69, 2.71, 2.72, 2.72, 2.72, 2.75], "N": [3.02, 3.3]}, "next_atom_beyond_those_A": 3.69, "Voronoi_volume_A3": 14.5}, "nearest_atom_to_that_site_now_A": 1.46, "S_to_that_A": 1.46, "over_the_lowest_form_eV": {"r²SCAN": 0.0}}, {"form": "B", "S": {"height_A": -1.01, "neighbours_A": {"Ir": [2.38, 2.45, 2.53], "Ti": [2.42, 2.44], "N": [2.81, 2.88]}, "next_atom_beyond_those_A": 3.21, "Voronoi_volume_A3": 16.4, "from_the_nearest_Ir_site_A": 1.2, "Bader_charge_e": -0.65}, "emptiest_Ir_site_before_it_was_emptied": {"height_A": -1.34, "neighbours_A": {"Ti": [2.57, 3.1], "Ir": [2.67, 2.67, 2.69, 2.69, 2.69, 2.69, 2.72, 2.72, 2.75], "N": [3.07, 3.23]}, "next_atom_beyond_those_A": 3.75, "Voronoi_volume_A3": 14.4}, "nearest_atom_to_that_site_now_A": 1.56, "S_to_that_A": 1.56, "over_the_lowest_form_eV": {"r²SCAN": 0.0}}, {"form": "C", "S": {"height_A": -1.04, "neighbours_A": {"Ir": [2.43, 2.44, 2.46], "Ti": [2.49, 2.69], "N": [2.76, 2.99]}, "next_atom_beyond_those_A": 3.17, "Voronoi_volume_A3": 17.2, "from_the_nearest_Ir_site_A": 1.11, "Bader_charge_e": -0.64}, "emptiest_Ir_site_before_it_was_emptied": {"height_A": -1.32, "neighbours_A": {"Ti": [2.57], "Ir": [2.68, 2.69, 2.69, 2.71, 2.71, 2.71, 2.72, 2.73, 2.73]}, "next_atom_beyond_those_A": 3.1, "Voronoi_volume_A3": 14.7}, "nearest_atom_to_that_site_now_A": 1.65, "S_to_that_A": 1.65, "over_the_lowest_form_eV": {"r²SCAN": 0.14}}, {"form": "D", "S": {"height_A": -1.05, "neighbours_A": {"Ir": [2.42, 2.42, 2.47], "Ti": [2.45]}, "next_atom_beyond_those_A": 2.85, "Voronoi_volume_A3": 17.5, "from_the_nearest_Ir_site_A": 0.98, "Bader_charge_e": -0.63}, "emptiest_Ir_site_before_it_was_emptied": {"height_A": -1.34, "neighbours_A": {"Ti": [2.57, 3.1], "Ir": [2.67, 2.67, 2.69, 2.69, 2.69, 2.69, 2.72, 2.72, 2.75], "N": [3.07, 3.23]}, "next_atom_beyond_those_A": 3.75, "Voronoi_volume_A3": 14.4}, "nearest_atom_to_that_site_now_A": 1.8, "S_to_that_A": 1.8, "over_the_lowest_form_eV": {"r²SCAN": 0.47}}, {"form": "E", "S": {"height_A": -1.6, "neighbours_A": {"Ir": [2.29, 2.3, 2.42]}, "next_atom_beyond_those_A": 2.7, "Voronoi_volume_A3": 16.6, "from_the_nearest_Ir_site_A": 0.59, "Bader_charge_e": -0.42}, "emptiest_Ir_site_before_it_was_emptied": {"height_A": -3.53, "neighbours_A": {"Ir": [2.67, 2.68, 2.69, 2.69, 2.69, 2.7, 2.71, 2.71, 2.73, 2.73, 2.75, 2.77]}, "next_atom_beyond_those_A": 3.78, "Voronoi_volume_A3": 14.1}, "nearest_atom_to_that_site_now_A": 2.2, "S_to_that_A": 2.2, "over_the_lowest_form_eV": {"r²SCAN": 0.54}}, {"form": "F", "S": {"height_A": -1.31, "neighbours_A": {"Ir": [2.26, 2.39, 2.41]}, "next_atom_beyond_those_A": 2.69, "Voronoi_volume_A3": 15.9, "from_the_nearest_Ir_site_A": 0.53, "Bader_charge_e": -0.45}, "emptiest_Ir_site_before_it_was_emptied": {"height_A": -1.29, "neighbours_A": {"Ti": [2.56, 3.12], "Ir": [2.67, 2.67, 2.68, 2.68, 2.71, 2.72, 2.73, 2.8, 2.81], "N": [3.11, 3.21]}, "next_atom_beyond_those_A": 3.69, "Voronoi_volume_A3": 14.7}, "nearest_atom_to_that_site_now_A": 2.53, "S_to_that_A": 2.6, "over_the_lowest_form_eV": {"r²SCAN": 0.8}}], "lowest_form_over_the_lowest_state_of_S_here_eV": {"r²SCAN": 0.11, "PBEsol": 0.4, "RPBE": 0.23}, "main_hops": [{"hop": 1, "between_forms": ["E", "one that isn't listed"], "atoms_that_move_A": [["Ir", 2.46]], "Ir_at_the_top": {"height_A": -2.82, "neighbours_A": {"S": [2.23], "Ir": [2.53, 2.55, 2.65, 2.72, 2.79, 2.95, 3.01]}, "next_atom_beyond_those_A": 3.51, "Voronoi_volume_A3": 17.3, "Bader_charge_e": 0.1}, "top_over_the_lowest_form_eV": {"r²SCAN": 1.91}}, {"hop": 2, "between_forms": ["one that isn't listed", "one that isn't listed"], "atoms_that_move_A": [["Ir", 2.66]], "Ir_at_the_top": {"height_A": -2.0, "neighbours_A": {"S": [2.23], "Ir": [2.51, 2.61, 2.66, 2.67, 2.9, 2.97]}, "next_atom_beyond_those_A": 3.35, "Voronoi_volume_A3": 17.9, "Bader_charge_e": 0.06}, "top_over_the_lowest_form_eV": {"r²SCAN": 1.95}}, {"hop": 3, "between_forms": ["E", "C"], "atoms_that_move_A": [["Ir", 2.33], ["S", 1.46]], "S_at_the_top": {"height_A": -1.14, "neighbours_A": {"Ir": [2.26, 2.33, 2.38, 2.57, 2.84], "Ti": [2.6]}, "next_atom_beyond_those_A": 2.87, "Voronoi_volume_A3": 14.0, "Bader_charge_e": -0.47}, "top_over_its_two_ends_eV": {"r²SCAN": [1.42, 1.82]}, "top_over_the_lowest_form_eV": {"r²SCAN": 1.96}}, {"hop": 4, "between_forms": ["D", "F"], "atoms_that_move_A": [["Ir", 2.92]], "Ir_at_the_top": {"height_A": -0.66, "neighbours_A": {"N": [2.05], "S": [2.22], "Ir": [2.43], "Ti": [2.51]}, "next_atom_beyond_those_A": 2.77, "Voronoi_volume_A3": 16.1, "Bader_charge_e": -0.05}, "top_over_its_two_ends_eV": {"r²SCAN": [1.53, 1.2]}, "top_over_the_lowest_form_eV": {"r²SCAN": 2.0}}], "lowest_route_along_[-101]": {"hops_in_a_repeat": 13, "repeat_A": {"[-101]": 2.72, "[1-21]": 9.42}, "highest_hop": 4, "migration_barrier_eV": {"r²SCAN": 2.0, "PBEsol": 2.0, "RPBE": 1.75}}, "lowest_route_along_[1-21]": {"hops_in_a_repeat": 13, "repeat_A": {"[-101]": 2.72, "[1-21]": 9.42}, "highest_hop": 4, "migration_barrier_eV": {"r²SCAN": 2.0, "PBEsol": 2.0, "RPBE": 1.75}}}, {"defect": "S as an interstitial, or on a site beside an interstitial Ir atom", "searched": {"PET-MAD": {"starts": 345, "forms": 161, "paths": 833}, "r²SCAN": {"forms": 22, "paths": 8, "further_tops_looked_at": 7}}, "forms": [{"form": "A", "S": {"height_A": -0.11, "neighbours_A": {"N": [1.61]}, "next_atom_beyond_those_A": 2.12, "Voronoi_volume_A3": 10.3, "from_the_nearest_Ir_site_A": 1.9, "Bader_charge_e": 0.27}, "over_the_lowest_form_eV": {"r²SCAN": 0.0}}, {"form": "B", "S": {"height_A": -1.87, "neighbours_A": {"Ir": [2.19, 2.22, 2.23, 2.27, 2.32, 2.39]}, "next_atom_beyond_those_A": 3.04, "Voronoi_volume_A3": 11.6, "from_the_nearest_Ir_site_A": 1.65, "Bader_charge_e": -0.3}, "over_the_lowest_form_eV": {"r²SCAN": 0.47}}, {"form": "C", "S": {"height_A": -2.52, "neighbours_A": {"Ir": [2.09, 2.1, 2.11, 2.11]}, "next_atom_beyond_those_A": 3.02, "Voronoi_volume_A3": 12.4, "from_the_nearest_Ir_site_A": 1.61, "Bader_charge_e": -0.17}, "over_the_lowest_form_eV": {"r²SCAN": 0.53}}], "lowest_form_over_the_lowest_state_of_S_here_eV": {"r²SCAN": 0.99, "PBEsol": 0.78, "RPBE": 0.89}, "main_hops": [{"hop": 1, "between_forms": ["B", "C"], "atoms_that_move_A": [["S", 1.85]], "S_at_the_top": {"height_A": -2.22, "neighbours_A": {"Ir": [2.08, 2.1, 2.1, 2.3]}, "next_atom_beyond_those_A": 2.55, "Voronoi_volume_A3": 11.6, "Bader_charge_e": -0.25}, "top_over_its_two_ends_eV": {"r²SCAN": [0.89, 0.83]}, "top_over_the_lowest_form_eV": {"r²SCAN": 1.36}}], "lowest_route_along_[-101]": {"hops_in_a_repeat": 8, "repeat_A": {"[-101]": 2.72, "[1-21]": 9.42}, "highest_hop": 1, "migration_barrier_eV": {"r²SCAN": 1.36, "PBEsol": 1.68, "RPBE": 1.26}}, "lowest_route_along_[1-21]": {"hops_in_a_repeat": 8, "repeat_A": {"[-101]": 2.72, "[1-21]": 9.42}, "highest_hop": 1, "migration_barrier_eV": {"r²SCAN": 1.36, "PBEsol": 1.68, "RPBE": 1.26}}}], "result": {"in the perfect crystal": {"carried_in_r²SCAN_by": "S in place of Ir, with one Ir vacancy", "activation_energy_eV": {"r²SCAN": 2.72, "PBEsol": 3.02, "RPBE": 2.62}}, "along [-101]": {"carried_in_r²SCAN_by": "S in place of Ir, with one Ir vacancy", "activation_energy_eV": {"r²SCAN": 2.11, "PBEsol": 2.41, "RPBE": 1.99}}, "along [1-21]": {"carried_in_r²SCAN_by": "S in place of Ir, with one Ir vacancy", "activation_energy_eV": {"r²SCAN": 2.11, "PBEsol": 2.41, "RPBE": 1.99}}, "segregation_energy_eV_negative_if_bound": {"r²SCAN": -1.42, "PBEsol": -1.48, "RPBE": -1.33}, "easiest_top_over_the_lowest_state_in_the_perfect_crystal_eV": {"r²SCAN": 0.69, "PBEsol": 0.92, "RPBE": 0.66}, "easiest_direction_less_the_perfect_crystal_eV": {"r²SCAN": -0.6, "PBEsol": -0.61, "RPBE": -0.64}, "agreement": "The methods agree on the sign. In r²SCAN, PBEsol and RPBE the activation energy is lower along the interface. They span 0.04 eV, or 6% of the largest.", "with_the_segregation_energy_counted": {"about": "That difference plus the segregation energy is the change in the activation energy of the flux of S, while it's dilute and in equilibrium with the perfect crystal. A strongly bound one soon fills its sites, and then gains less.", "easiest_direction_less_the_perfect_crystal_eV": {"r²SCAN": -2.02, "PBEsol": -2.09, "RPBE": -1.96}, "agreement": "The methods agree on the sign. In r²SCAN, PBEsol and RPBE that flux has a lower activation energy along the interface. They span 0.13 eV, or 6% of the largest."}, "log10_rates": {"about": "The common logarithm of (kT/h) exp(−E/kT), per second, with that activation energy as E. The prefactor is assumed, and entropies and correlation are left out, so it may be off by a few powers of ten.", "at_100_C": {"easiest direction": {"r²SCAN": -15.6, "PBEsol": -19.7, "RPBE": -14.0, "spread": 5.7}, "perfect crystal": {"r²SCAN": -23.8, "PBEsol": -27.9, "RPBE": -22.5, "spread": 5.4}}, "at_400_C": {"easiest direction": {"r²SCAN": -2.7, "PBEsol": -4.9, "RPBE": -1.8, "spread": 3.1}, "perfect crystal": {"r²SCAN": -7.2, "PBEsol": -9.5, "RPBE": -6.5, "spread": 3.0}}}}, "structures": {"of": "S in place of Ir, with one Ir vacancy, at the interface, relaxed in r²SCAN", "cell_A": [[-2.7187, 9.4178, 0.0], [-10.8748, 0.0, 0.0], [0.2571, 1.3973, 22.3014]], "interface_at_z_A": 11.15, "symbols": "Ti N Ti N Ti N Ti N Ti N Ti N Ti N Ti N Ti N Ti N Ti N Ir Ir Ir Ir Ir Ir Ir Ir Ir Ir Ir Ir Ir Ir Ir Ir N N N N N N N N N N N Ti Ti Ti Ti Ti Ti Ti Ti Ti Ti Ti Ti N Ti N Ti N Ti N Ti N Ti N Ti N Ti N Ti N Ti N Ti N Ti N Ti N Ti N Ti N Ti N Ti N Ti N Ti N Ti N Ti N Ti N Ir Ir Ir Ir Ir Ir Ir Ir Ir Ir Ir Ir Ir Ir Ir Ir Ir Ir Ir Ir Ir Ir Ir Ir Ir Ir Ir Ir Ir Ir Ir Ir Ir Ir Ir Ir Ir Ir Ir Ir Ir Ir Ir Ir Ir Ir Ir Ir Ir Ir Ir Ir Ir Ir Ir Ir Ir Ir Ir Ir Ir Ir Ir Ir Ir Ir Ir Ir Ir Ir Ir Ir Ir Ir Ir Ir Ir Ir S", "lowest_form_A": [[8.0, -3.96, 18.77], [10.11, -4.37, 18.76], [10.46, -2.0, 18.84], [1.76, -2.56, 18.61], [9.67, -6.52, 18.77], [11.78, -6.96, 18.81], [12.21, -4.51, 18.84], [3.54, -5.06, 18.79], [3.95, -3.01, 18.84], [5.96, -3.45, 18.52], [8.66, 0.41, 18.85], [10.9, -0.01, 18.61], [3.19, -7.45, 18.81], [5.22, -7.68, 18.72], [5.65, -5.52, 18.77], [7.66, -6.02, 18.47], [2.19, -0.53, 18.81], [4.23, -0.82, 18.7], [7.31, -8.08, 18.77], [6.63, 0.84, 18.51], [6.28, -1.28, 18.84], [8.4, -1.81, 18.75], [5.64, -7.23, 20.87], [4.22, -4.86, 20.9], [2.88, -2.5, 21.18], [1.54, -0.16, 21.24], [8.39, -7.2, 21.12], [6.99, -4.83, 21.12], [5.62, -2.49, 21.13], [4.29, -0.17, 20.91], [11.13, -7.21, 20.89], [9.7, -4.83, 20.84], [8.35, -2.45, 20.89], [7.03, -0.14, 21.14], [2.91, -7.22, 21.27], [12.44, -4.86, 21.28], [11.09, -2.5, 21.24], [9.74, -0.16, 21.19], [3.87, -3.03, 12.36], [6.38, -1.37, 12.52], [5.57, -5.58, 12.34], [8.1, -3.89, 12.55], [10.53, -2.19, 12.57], [7.34, -8.16, 12.32], [9.78, -6.46, 12.51], [12.24, -4.73, 12.58], [8.85, 0.4, 12.51], [3.11, -7.32, 12.32], [2.17, -0.49, 12.34], [1.73, -2.58, 12.3], [4.27, -0.93, 12.3], [3.44, -5.13, 12.26], [6.0, -3.45, 12.28], [8.46, -1.83, 12.13], [5.22, -7.72, 12.21], [7.77, -6.04, 12.29], [10.19, -4.27, 12.15], [6.75, 0.75, 12.04], [11.89, -6.81, 11.98], [10.84, -0.01, 12.29], [3.85, -3.03, 14.49], [5.96, -3.46, 14.44], [6.36, -1.28, 14.44], [8.44, -1.74, 14.54], [5.54, -5.6, 14.43], [7.69, -6.01, 14.42], [8.08, -3.92, 14.47], [10.16, -4.32, 14.56], [10.53, -2.12, 14.5], [1.76, -2.59, 14.47], [7.34, -8.15, 14.41], [6.71, 0.82, 14.41], [9.86, -6.47, 14.44], [11.9, -6.88, 14.54], [12.26, -4.73, 14.51], [3.48, -5.16, 14.48], [8.8, 0.42, 14.44], [10.9, -0.02, 14.46], [3.08, -7.31, 14.5], [5.21, -7.72, 14.4], [2.14, -0.44, 14.46], [4.24, -0.88, 14.44], [5.95, -3.4, 16.57], [8.07, -3.87, 16.62], [8.42, -1.75, 16.65], [10.51, -2.17, 16.68], [7.68, -6.05, 16.53], [9.79, -6.46, 16.62], [10.16, -4.3, 16.68], [12.26, -4.74, 16.71], [1.78, -2.55, 16.6], [3.86, -3.0, 16.61], [6.7, 0.8, 16.59], [8.78, 0.4, 16.66], [11.88, -6.87, 16.73], [3.1, -7.29, 16.65], [3.47, -5.17, 16.66], [5.57, -5.59, 16.56], [10.88, -0.01, 16.61], [2.14, -0.43, 16.6], [5.21, -7.72, 16.56], [7.3, -8.15, 16.55], [4.24, -0.84, 16.56], [6.33, -1.31, 16.62], [3.96, 0.0, 0.93], [5.31, -7.05, 0.95], [3.96, -4.7, 1.06], [2.62, -2.32, 1.1], [6.71, 0.05, 1.01], [8.06, -7.03, 1.0], [6.7, -4.7, 1.02], [5.32, -2.34, 1.02], [9.41, 0.02, 1.09], [10.76, -7.05, 1.05], [9.4, -4.68, 1.02], [8.06, -2.32, 1.05], [1.27, 0.04, 1.12], [2.63, -7.04, 1.14], [12.14, -4.7, 1.16], [10.79, -2.35, 1.14], [5.32, -0.75, 3.2], [6.68, -7.83, 3.21], [5.33, -5.48, 3.26], [3.98, -3.1, 3.28], [8.02, -0.75, 3.26], [9.38, -7.82, 3.25], [8.03, -5.48, 3.25], [6.67, -3.1, 3.23], [10.78, -0.75, 3.29], [12.12, -7.82, 3.29], [10.75, -5.48, 3.28], [9.38, -3.12, 3.27], [2.62, -0.74, 3.29], [3.99, -7.82, 3.31], [2.63, -5.47, 3.35], [1.27, -3.11, 3.32], [6.65, -1.54, 5.45], [8.01, -8.58, 5.49], [6.66, -6.26, 5.52], [5.31, -3.9, 5.5], [9.4, -1.54, 5.45], [10.75, -8.6, 5.46], [9.38, -6.26, 5.48], [8.01, -3.91, 5.45], [1.26, -1.52, 5.52], [2.61, -8.59, 5.52], [12.11, -6.26, 5.52], [10.76, -3.91, 5.46], [3.96, -1.53, 5.52], [5.32, -8.6, 5.56], [3.98, -6.25, 5.56], [2.62, -3.88, 5.55], [8.02, -2.31, 7.6], [6.63, 0.04, 7.63], [8.02, -7.04, 7.77], [6.65, -4.68, 7.69], [10.74, -2.32, 7.63], [9.39, 0.03, 7.65], [10.73, -7.1, 7.75], [9.38, -4.69, 7.62], [2.6, -2.3, 7.79], [1.22, 0.09, 7.82], [2.58, -7.03, 7.75], [12.11, -4.68, 7.66], [5.3, -2.33, 7.72], [3.94, 0.05, 7.82], [5.32, -7.02, 7.87], [3.98, -4.68, 7.82], [9.36, -3.08, 9.84], [7.98, -0.74, 9.8], [8.05, -5.4, 9.82], [12.0, -3.1, 9.88], [10.67, -0.79, 9.84], [10.73, -5.35, 9.83], [3.91, -3.1, 10.2], [2.5, -0.62, 10.23], [3.46, -7.8, 10.27], [2.5, -5.41, 9.86], [6.7, -3.08, 9.87], [5.3, -0.8, 9.89], [7.08, -7.81, 10.28], [5.3, -5.53, 10.21], [10.73, -7.8, 10.12]], "top_of_the_easiest_route_A": [[8.0, -3.96, 18.77], [10.11, -4.37, 18.76], [10.46, -2.0, 18.84], [1.76, -2.56, 18.61], [9.67, -6.52, 18.77], [11.78, -6.96, 18.81], [12.21, -4.51, 18.84], [3.54, -5.06, 18.79], [3.95, -3.01, 18.84], [5.96, -3.45, 18.52], [8.66, 0.41, 18.85], [10.9, -0.01, 18.61], [3.19, -7.45, 18.81], [5.22, -7.68, 18.72], [5.65, -5.52, 18.77], [7.66, -6.02, 18.47], [2.19, -0.53, 18.81], [4.23, -0.82, 18.7], [7.31, -8.08, 18.77], [6.63, 0.84, 18.51], [6.28, -1.28, 18.84], [8.4, -1.81, 18.75], [5.64, -7.23, 20.87], [4.22, -4.86, 20.9], [2.88, -2.5, 21.18], [1.54, -0.16, 21.24], [8.39, -7.2, 21.12], [6.99, -4.83, 21.12], [5.62, -2.49, 21.13], [4.29, -0.17, 20.91], [11.13, -7.21, 20.89], [9.7, -4.83, 20.84], [8.35, -2.45, 20.89], [7.03, -0.14, 21.14], [2.91, -7.22, 21.27], [12.44, -4.86, 21.28], [11.09, -2.5, 21.24], [9.74, -0.16, 21.19], [3.88, -3.01, 12.34], [6.39, -1.29, 12.38], [5.55, -5.52, 12.33], [8.12, -3.89, 12.48], [10.54, -2.22, 12.56], [7.27, -8.12, 12.32], [9.8, -6.4, 12.54], [12.2, -4.69, 12.59], [8.83, 0.42, 12.54], [3.06, -7.19, 12.57], [2.09, -0.43, 12.37], [1.63, -2.59, 12.33], [4.16, -0.79, 12.28], [3.42, -5.13, 12.27], [6.03, -3.43, 12.17], [8.61, -1.8, 12.5], [5.11, -7.63, 12.28], [7.73, -6.06, 12.28], [10.16, -4.32, 11.95], [6.84, 0.78, 12.23], [11.9, -6.72, 12.19], [10.85, 0.17, 12.2], [3.85, -2.99, 14.41], [5.96, -3.43, 14.37], [6.32, -1.31, 14.4], [8.44, -1.73, 14.53], [5.54, -5.52, 14.44], [7.68, -6.01, 14.42], [8.1, -3.95, 14.47], [10.16, -4.3, 14.61], [10.57, -2.13, 14.56], [1.76, -2.57, 14.48], [7.3, -8.12, 14.43], [6.7, 0.85, 14.43], [9.83, -6.45, 14.48], [11.88, -6.85, 14.58], [12.24, -4.69, 14.55], [3.47, -5.11, 14.51], [8.83, 0.48, 14.51], [10.9, 0.01, 14.48], [3.09, -7.28, 14.55], [5.2, -7.69, 14.45], [2.09, -0.44, 14.47], [4.23, -0.85, 14.42], [5.93, -3.39, 16.57], [8.06, -3.87, 16.61], [8.41, -1.76, 16.6], [10.51, -2.16, 16.68], [7.67, -6.02, 16.53], [9.78, -6.44, 16.64], [10.15, -4.29, 16.69], [12.26, -4.73, 16.72], [1.78, -2.55, 16.61], [3.86, -2.99, 16.59], [6.68, 0.78, 16.57], [8.78, 0.4, 16.66], [11.88, -6.85, 16.75], [3.1, -7.26, 16.7], [3.48, -5.15, 16.68], [5.56, -5.57, 16.57], [10.87, -0.01, 16.62], [2.13, -0.42, 16.6], [5.21, -7.71, 16.58], [7.29, -8.14, 16.57], [4.24, -0.83, 16.55], [6.31, -1.3, 16.58], [3.96, -0.01, 0.95], [5.31, -7.08, 0.95], [3.96, -4.73, 1.03], [2.62, -2.34, 1.1], [6.7, 0.03, 1.02], [8.06, -7.05, 1.0], [6.71, -4.71, 1.0], [5.33, -2.36, 1.02], [9.41, -0.0, 1.09], [10.76, -7.07, 1.03], [9.4, -4.7, 1.01], [8.06, -2.34, 1.05], [1.26, 0.01, 1.13], [2.63, -7.06, 1.14], [12.15, -4.72, 1.14], [10.79, -2.37, 1.14], [5.33, -0.79, 3.21], [6.69, -7.85, 3.24], [5.34, -5.5, 3.23], [3.99, -3.14, 3.26], [8.02, -0.8, 3.26], [9.38, -7.85, 3.25], [8.04, -5.49, 3.23], [6.68, -3.14, 3.24], [10.77, -0.8, 3.29], [12.12, -7.86, 3.27], [10.75, -5.51, 3.26], [9.38, -3.15, 3.27], [2.63, -0.79, 3.31], [3.98, -7.84, 3.31], [2.64, -5.49, 3.32], [1.27, -3.15, 3.3], [6.69, -1.6, 5.53], [8.04, -8.65, 5.47], [6.67, -6.28, 5.49], [5.33, -3.94, 5.51], [9.4, -1.59, 5.46], [10.75, -8.67, 5.44], [9.39, -6.29, 5.45], [8.03, -3.93, 5.5], [1.27, -1.57, 5.51], [2.61, -8.64, 5.48], [12.12, -6.29, 5.47], [10.77, -3.94, 5.45], [3.98, -1.59, 5.5], [5.32, -8.62, 5.49], [3.98, -6.27, 5.54], [2.63, -3.92, 5.54], [8.04, -2.37, 7.92], [6.67, -0.04, 7.72], [8.03, -7.08, 7.65], [6.69, -4.71, 7.76], [10.78, -2.38, 7.62], [9.38, -0.02, 7.63], [10.75, -7.12, 7.63], [9.4, -4.73, 7.64], [2.62, -2.34, 7.83], [1.26, -0.01, 7.71], [2.61, -7.08, 7.67], [12.1, -4.72, 7.66], [5.33, -2.38, 7.74], [3.94, 0.01, 7.6], [5.36, -7.06, 7.83], [4.02, -4.69, 7.85], [9.38, -7.9, 9.85], [8.11, -5.58, 9.82], [12.01, -3.22, 9.85], [10.63, -0.8, 9.8], [12.1, -7.86, 9.86], [10.78, -5.56, 9.82], [3.82, -3.18, 10.24], [2.36, -0.85, 10.28], [3.88, -7.91, 9.9], [2.53, -5.58, 9.89], [7.14, -1.52, 10.49], [4.94, -0.74, 9.8], [6.67, -7.81, 10.19], [5.31, -5.48, 10.2], [9.08, -2.48, 10.0]]}, "run_times": ["search for forms and paths on the learned potential PET-MAD, 31 runs (107 to 185 atoms): 2 to 3,992 s each on 8 vCPUs (AMD EPYC, Intel Xeon).", "search for forms and paths on the learned potential PET-MAD, 2 runs (183 to 185 atoms): 11,867 to 12,826 s each on 16 vCPUs (AMD EPYC).", "force constants on the learned potential PET-MAD, from which DFT's optimiser starts, 20 runs (183 to 185 atoms): 61 to 378 s each on 8 vCPUs (AMD EPYC, Intel Xeon).", "r²SCAN relaxations of forms, paths and saddles in the DFT code, 28 runs (183 to 185 atoms): 14 to 472 s each on one H100.", "r²SCAN single point, with a search for lower electronic states, in the DFT code, 19 runs (108 to 185 atoms): 40 to 73 s each on one H100.", "PBEsol stresses of the perfect crystal, for its lattice, in the DFT code (1 atoms): 5 s on 16 vCPUs (AMD EPYC).", "PBEsol single point, with a search for lower electronic states, in the DFT code, 11 runs (107 to 185 atoms): 21 to 40 s each on one H100.", "RPBE stresses of the perfect crystal, for its lattice, in the DFT code (1 atoms): 5 s on 16 vCPUs (AMD EPYC).", "RPBE single point, with a search for lower electronic states, in the DFT code, 11 runs (107 to 185 atoms): 22 to 35 s each on one H100.", "r²SCAN single point, with a search for lower electronic states, in the DFT code, 2 runs (108 to 184 atoms): 49 to 58 s each on one H200.", "PBEsol single point, with a search for lower electronic states, in the DFT code, 2 runs (108 to 184 atoms): 20 to 29 s each on one H200.", "RPBE single point, with a search for lower electronic states, in the DFT code, 2 runs (108 to 184 atoms): 27 to 30 s each on one H200.", "r²SCAN relaxations of forms, paths and saddles in the DFT code, 10 runs (107 to 108 atoms): 375 to 4,251 s each on 8 vCPUs (AMD EPYC, Intel Xeon).", "r²SCAN single point, with a search for lower electronic states, in the DFT code, 3 runs (107 atoms): 384 to 700 s each on 16 vCPUs (AMD EPYC, AMD EPYC 9755)."]}